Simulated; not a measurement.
{"material": "Na(110) on ZrO₂(001) (tetragonal zirconia structure)", "family": "metal films on oxides and halides", "design": {"metal": "Na(110)", "substrate": "t-ZrO2(001)"}, "interface": "Na(110) on ZrO₂(001) (tetragonal zirconia structure)", "metal_structure": "bcc", "model": "A clean film on a clean face, at 0 K. It is strained to a common cell with at least six of its atoms to a layer, and never to a smaller one or a multiple of that, even where the two lattices match, so it usually meets the face at many different sites. The work of adhesion is the work to part them, or twice the metal's surface energy if that is less. The contact angle follows from it by the Young–Dupré equation.", "method": "r²SCAN+rVV10 with PAW at 450 eV, in the DFT code. The learned potential PET-MAD searched for the face's reconstruction and the film's placing, and DFT relaxed the lowest that it found, with the ceramic's lower half held and the film's outer layers rigid. There is no dipole correction. Each material's crystal and surface energy, and an insulator's band edges, were calculated once beforehand, and aren't among this design's timed runs.", "check_against_measurements": {"summary": "The work of adhesion was compared with published wetting, mostly read at second hand (Harding 1970, Ogino 1973, Li 1992, Gladkikh 2015, and others). Nearly all is of liquid drops, whose works were divided by 0.78, the median ratio of the liquids' measured tensions to the calculated surface energies. On 46 pairs, changes were 0.73 J/m² off, against 0.84 for predicting none, but changes of substrate alone were no better than predicting none, and Fe, Co and Ni on silica came out about 1 J/m² too low. So the least change is supported only for a change of metal. A single contact angle, fitted to all pairs, does better, at 0.60. Pairs that reacted in the laboratory were left out, though some are allowed here, such as Ti on MgO. The angle was not scored, and the height and the barrier are unchecked. Three pairs that were found later, on Y₂O₃ and BaTiO₃, were missed by 0.4 to 0.6 J/m², and leave those figures nearly as they are. Only 16 of the listed crystals were compared, so the rest are unchecked, as are films of Sb, Bi and compounds.", "properties": {"work of adhesion": {"bar": "missed, with an error in a change of 0.73 J/m² where at most 0.45 was allowed, and 73% of signs right where 80% were needed", "least_change_taken_as_resolved": "0.8 J/m²"}}, "failed": {"a work of adhesion's change between two substrates": "an error in a change of 0.68 J/m², against a bar of 0.45 and 0.60 for predicting no change"}}, "warnings": ["A barrier below about 1 eV may be no barrier at all, since r²SCAN's Fermi level stops near its own conduction edge, which lies up to 0.8 eV below HSE06's."], "caution": "Some of these results are doubtful; see the notes after them.", "work_of_adhesion_J_per_m2": 0.53, "work_to_part_J_per_m2": 0.77, "work_to_part_before_sides_relax_J_per_m2": 0.91, "work_to_part_by_PET_MAD_J_per_m2": 0.91, "given_back_as_sides_relax_J_per_m2": {"film": 0.08, "ceramic": 0.05}, "contact_angle_degrees": 0, "metal_surface_energy_J_per_m2": 0.26, "ceramic_surface_energy_mean_of_both_faces_J_per_m2": 1.67, "first_layer_above_highest_ceramic_atom_angstrom": 1.61, "first_layer_to_nearest_ceramic_atom": {"Na–O": {"least_angstrom": 2.38, "mean_angstrom": 2.4, "film_atoms": 8, "film_atoms_near_the_least": 8, "near_means_within_angstrom": 0.35}, "Na–Zr": {"least_angstrom": 3.61, "mean_angstrom": 3.63, "film_atoms": 8, "film_atoms_near_the_least": 8, "near_means_within_angstrom": 0.35}}, "in_the_top_angstrom_of_a_cell_of_the_bare_face": "1 O and 1 Zr", "area_angstrom2": 103.3, "film_principal_strains": [0.0529, -0.0211], "angle_as_laid_between_film_shortest_in_plane_bond_and_face_shortest_repeat_degrees": 14.0, "k_mesh": [4, 2, 1], "electron_barrier_with_HSE06_edges_eV": 0.57, "ceramic_HSE06_gap_on_its_mesh_eV": 5.71, "barrier_range_over_the_middle_atoms_eV": 0.15, "barrier_definition": "The bulk's HSE06 conduction edge, lined up on the electrostatic potential at the slab's middle atoms, less the slab's r²SCAN+rVV10 Fermi level. The range is the span of those atoms' line-ups. That span is between single sites of a thin, relaxed slab, and isn't the mean's error. In 173 test designs the innermost atoms alone moved the mean by at most about 0.25 eV.", "bulk_HSE06_and_r2SCAN_edges_seconds_on_16_CPUs": 43, "structure_relaxed_by_PET_MAD": {"cell_angstrom": [[-7.187, 0.0, 0.0], [-3.593, -14.374, 0.0], [0.0, 0.0, 31.425]], "elements": ["O", "O", "O", "O", "O", "O", "O", "O", "Zr", "Zr", "Zr", "Zr", "Zr", "Zr", "Zr", "Zr", "O", "O", "O", "O", "O", "O", "O", "O", "O", "O", "O", "O", "O", "O", "O", "O", "Zr", "Zr", "Zr", "Zr", "Zr", "Zr", "Zr", "Zr", "O", "O", "O", "O", "O", "O", "O", "O", "O", "O", "O", "O", "O", "O", "O", "O", "Zr", "Zr", "Zr", "Zr", "Zr", "Zr", "Zr", "Zr", "O", "O", "O", "O", "O", "O", "O", "O", "O", "O", "O", "O", "O", "O", "O", "O", "Zr", "Zr", "Zr", "Zr", "Zr", "Zr", "Zr", "Zr", "O", "O", "O", "O", "O", "O", "O", "O", "Na", "Na", "Na", "Na", "Na", "Na", "Na", "Na", "Na", "Na", "Na", "Na", "Na", "Na", "Na", "Na", "Na", "Na", "Na", "Na", "Na", "Na", "Na", "Na", "Na", "Na", "Na", "Na", "Na", "Na", "Na", "Na"], "positions_angstrom": [[-5.426, -10.782, 5.5], [-5.426, -7.189, 5.5], [-5.426, -3.595, 5.5], [-9.019, -10.782, 5.5], [-1.832, -7.189, 5.5], [-1.832, -3.595, 5.5], [-1.832, -0.002, 5.5], [-5.426, -0.002, 5.5], [-7.224, -10.782, 6.444], [-7.224, -7.189, 6.444], [-7.224, -3.595, 6.444], [-3.631, -10.782, 6.444], [-3.631, -7.189, 6.444], [-3.631, -3.595, 6.444], [-3.631, -0.002, 6.444], [-0.037, -0.002, 6.444], [-7.218, -8.985, 7.387], [-7.218, -5.392, 7.387], [-7.218, -1.798, 7.387], [-3.624, -8.985, 7.387], [-3.624, -5.392, 7.387], [-3.624, -1.798, 7.387], [-7.218, -12.579, 7.387], [-3.624, -12.579, 7.387], [-5.412, -10.782, 8.101], [-5.412, -7.188, 8.101], [-5.412, -3.595, 8.101], [-9.006, -10.782, 8.101], [-1.818, -7.188, 8.101], [-1.818, -3.595, 8.101], [-1.818, -0.001, 8.101], [-5.412, -0.001, 8.101], [-5.389, -8.985, 9.085], [-5.389, -5.391, 9.085], [-5.389, -1.798, 9.085], [-8.983, -8.985, 9.085], [-1.796, -5.391, 9.085], [-1.796, -1.798, 9.085], [-5.389, -12.578, 9.085], [-8.983, -12.578, 9.085], [-7.187, -8.984, 10.118], [-7.187, -5.39, 10.118], [-7.187, -1.797, 10.118], [-3.594, -8.984, 10.118], [-3.594, -5.39, 10.118], [-3.594, -1.797, 10.118], [-7.187, -12.577, 10.118], [-3.594, -12.577, 10.118], [-5.402, -10.787, 10.763], [-5.402, -7.192, 10.762], [-5.401, -3.598, 10.762], [-8.995, -10.786, 10.763], [-1.808, -7.193, 10.759], [-1.807, -3.598, 10.761], [-1.808, -0.005, 10.763], [-5.401, -0.004, 10.763], [-7.186, -10.828, 11.698], [-7.186, -7.233, 11.697], [-7.184, -3.638, 11.697], [-3.592, -10.828, 11.698], [-3.591, -7.233, 11.695], [-3.59, -3.639, 11.696], [-3.592, -0.045, 11.698], [-7.185, -0.045, 11.698], [-7.391, -9.027, 12.739], [-7.4, -5.431, 12.735], [-7.398, -1.838, 12.739], [-3.802, -9.026, 12.74], [-3.806, -5.432, 12.736], [-3.806, -1.838, 12.739], [-7.393, -12.62, 12.744], [-3.799, -12.62, 12.742], [-5.637, -10.826, 13.468], [-5.638, -7.228, 13.467], [-5.634, -3.636, 13.469], [-9.229, -10.827, 13.463], [-2.039, -7.231, 13.456], [-2.042, -3.635, 13.462], [-2.042, -0.044, 13.467], [-5.635, -0.046, 13.47], [-5.538, -9.027, 14.333], [-5.501, -5.433, 14.334], [-5.496, -1.842, 14.337], [-9.13, -9.028, 14.326], [-1.91, -5.434, 14.324], [-1.902, -1.84, 14.331], [-5.548, -12.621, 14.337], [-9.139, -12.623, 14.334], [-7.352, -9.023, 15.378], [-7.325, -5.421, 15.378], [-7.318, -1.832, 15.385], [-3.75, -9.031, 15.378], [-3.721, -5.431, 15.376], [-3.716, -1.834, 15.384], [-7.358, -12.618, 15.388], [-3.76, -12.62, 15.386], [-10.842, -3.635, 16.985], [-7.266, -3.631, 16.986], [-10.922, -0.04, 17.006], [-10.996, -10.827, 16.983], [-10.908, -7.256, 16.971], [-14.515, -7.209, 16.965], [-10.93, -14.418, 16.997], [-14.6, -10.809, 16.999], [-12.589, -2.195, 19.849], [-9.044, -1.592, 19.929], [-5.632, 1.402, 19.912], [-13.557, -8.726, 19.925], [-11.835, -5.647, 19.902], [-8.351, -5.309, 19.988], [-12.88, -12.267, 19.887], [-9.856, -9.255, 19.962], [-10.03, -3.852, 22.949], [-6.886, -2.056, 22.949], [-10.928, -0.259, 22.949], [-12.276, -9.243, 22.949], [-9.131, -7.446, 22.949], [-13.174, -5.649, 22.949], [-11.377, -12.836, 22.949], [-15.42, -11.04, 22.949], [-12.051, -2.954, 25.926], [-8.907, -1.157, 25.926], [-5.762, 0.639, 25.926], [-14.297, -8.344, 25.926], [-11.153, -6.548, 25.926], [-8.008, -4.751, 25.926], [-13.399, -11.938, 25.926], [-10.254, -10.141, 25.926]]}, "structure_relaxed_by_DFT": {"cell_angstrom": [[-7.187, 0.0, 0.0], [-3.593, -14.374, 0.0], [0.0, 0.0, 31.425]], "elements": ["O", "O", "O", "O", "O", "O", "O", "O", "Zr", "Zr", "Zr", "Zr", "Zr", "Zr", "Zr", "Zr", "O", "O", "O", "O", "O", "O", "O", "O", "O", "O", "O", "O", "O", "O", "O", "O", "Zr", "Zr", "Zr", "Zr", "Zr", "Zr", "Zr", "Zr", "O", "O", "O", "O", "O", "O", "O", "O", "O", "O", "O", "O", "O", "O", "O", "O", "Zr", "Zr", "Zr", "Zr", "Zr", "Zr", "Zr", "Zr", "O", "O", "O", "O", "O", "O", "O", "O", "O", "O", "O", "O", "O", "O", "O", "O", "Zr", "Zr", "Zr", "Zr", "Zr", "Zr", "Zr", "Zr", "O", "O", "O", "O", "O", "O", "O", "O", "Na", "Na", "Na", "Na", "Na", "Na", "Na", "Na", "Na", "Na", "Na", "Na", "Na", "Na", "Na", "Na", "Na", "Na", "Na", "Na", "Na", "Na", "Na", "Na", "Na", "Na", "Na", "Na", "Na", "Na", "Na", "Na"], "positions_angstrom": [[-5.426, -10.782, 5.5], [-5.426, -7.189, 5.5], [-5.426, -3.595, 5.5], [-9.019, -10.782, 5.5], [-1.832, -7.189, 5.5], [-1.832, -3.595, 5.5], [-1.832, -0.002, 5.5], [-5.426, -0.002, 5.5], [-7.224, -10.782, 6.444], [-7.224, -7.189, 6.444], [-7.224, -3.595, 6.444], [-3.631, -10.782, 6.444], [-3.631, -7.189, 6.444], [-3.631, -3.595, 6.444], [-3.631, -0.002, 6.444], [-0.037, -0.002, 6.444], [-7.218, -8.985, 7.387], [-7.218, -5.392, 7.387], [-7.218, -1.798, 7.387], [-3.624, -8.985, 7.387], [-3.624, -5.392, 7.387], [-3.624, -1.798, 7.387], [-7.218, -12.579, 7.387], [-3.624, -12.579, 7.387], [-5.412, -10.782, 8.101], [-5.412, -7.188, 8.101], [-5.412, -3.595, 8.101], [-9.006, -10.782, 8.101], [-1.818, -7.188, 8.101], [-1.818, -3.595, 8.101], [-1.818, -0.001, 8.101], [-5.412, -0.001, 8.101], [-5.389, -8.985, 9.085], [-5.389, -5.391, 9.085], [-5.389, -1.798, 9.085], [-8.983, -8.985, 9.085], [-1.796, -5.391, 9.085], [-1.796, -1.798, 9.085], [-5.389, -12.578, 9.085], [-8.983, -12.578, 9.085], [-7.187, -8.984, 10.118], [-7.187, -5.39, 10.118], [-7.187, -1.797, 10.118], [-3.594, -8.984, 10.118], [-3.594, -5.39, 10.118], [-3.594, -1.797, 10.118], [-7.187, -12.577, 10.118], [-3.594, -12.577, 10.118], [-5.394, -10.783, 10.727], [-5.394, -7.189, 10.727], [-5.394, -3.595, 10.727], [-8.988, -10.782, 10.727], [-1.801, -7.189, 10.726], [-1.801, -3.596, 10.726], [-1.801, -0.002, 10.727], [-5.394, -0.002, 10.728], [-7.184, -10.793, 11.726], [-7.185, -7.199, 11.725], [-7.186, -3.605, 11.726], [-3.591, -10.793, 11.726], [-3.591, -7.2, 11.725], [-3.592, -3.605, 11.726], [-3.591, -0.012, 11.726], [-7.185, -0.012, 11.726], [-7.237, -8.995, 12.716], [-7.239, -5.401, 12.716], [-7.239, -1.808, 12.716], [-3.645, -8.995, 12.716], [-3.645, -5.402, 12.716], [-3.644, -1.808, 12.717], [-7.239, -12.589, 12.717], [-3.643, -12.589, 12.716], [-5.456, -10.795, 13.4], [-5.452, -7.199, 13.4], [-5.447, -3.604, 13.4], [-9.048, -10.795, 13.4], [-1.858, -7.201, 13.396], [-1.856, -3.605, 13.398], [-1.859, -0.011, 13.399], [-5.451, -0.013, 13.402], [-5.47, -8.997, 14.338], [-5.431, -5.402, 14.339], [-5.434, -1.81, 14.342], [-9.061, -8.997, 14.338], [-1.84, -5.404, 14.335], [-1.843, -1.809, 14.336], [-5.475, -12.59, 14.341], [-9.065, -12.591, 14.34], [-7.261, -8.999, 15.355], [-7.232, -5.394, 15.352], [-7.236, -1.807, 15.354], [-3.669, -9.01, 15.353], [-3.636, -5.404, 15.354], [-3.637, -1.808, 15.356], [-7.265, -12.594, 15.357], [-3.672, -12.599, 15.354], [-10.77, -3.617, 16.975], [-7.196, -3.594, 16.962], [-10.853, -0.017, 16.991], [-10.917, -10.823, 16.96], [-10.827, -7.234, 16.941], [-14.45, -7.174, 16.943], [-10.856, -14.396, 16.978], [-14.525, -10.79, 16.977], [-12.501, -2.251, 19.841], [-8.968, -1.517, 19.91], [-5.643, 1.382, 19.899], [-13.719, -8.706, 19.921], [-11.684, -5.745, 19.887], [-8.211, -5.227, 19.958], [-12.894, -12.218, 19.865], [-9.996, -9.287, 19.944], [-10.032, -3.833, 22.929], [-6.888, -2.036, 22.929], [-10.93, -0.239, 22.929], [-12.278, -9.223, 22.929], [-9.134, -7.426, 22.929], [-13.176, -5.63, 22.929], [-11.38, -12.816, 22.929], [-15.422, -11.02, 22.929], [-12.053, -2.934, 25.906], [-8.909, -1.138, 25.906], [-5.765, 0.659, 25.906], [-14.299, -8.325, 25.906], [-11.155, -6.528, 25.906], [-8.011, -4.731, 25.906], [-13.401, -11.918, 25.906], [-10.257, -10.121, 25.906]]}, "work_of_adhesion_is_capped": "The calculated work to part is larger than the metal's own work of cohesion, so the work of adhesion is the latter. The work to part is the interface's, and a margin of under about 0.1 J/m² doesn't settle which would break first.", "notes_on_the_results": {"warnings": ["The first layer's atoms have moved sideways against one another by 1.3 Å in rms, so that layer has turned or rearranged under the rest of the film, and the results are for that structure. In PET-MAD this placing takes 0.91 J/m² to part, against a median of 0.81 for all 16."]}, "run_times": ["search of a film's placings with PET-MAD (128 atoms): 137 s on 16 vCPUs (Intel Xeon).", "r²SCAN+rVV10 relaxation of a slab, 5 runs (32 to 128 atoms): 18 to 424 s each on 16 vCPUs (AMD EPYC, Intel Xeon).", "r²SCAN+rVV10 levels of a slab (128 atoms): 97 s on 16 vCPUs (AMD EPYC)."]}